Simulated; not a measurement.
{"formula": "Sr2ZnTeO6", "space_group": "C2/m", "property": "dielectric response", "method": {"name": "r²SCAN perturbation theory, at 0 K", "program": "dft", "known_error": "In our tests against measurements, in r²SCAN, electronic permittivities of main-group and closed-shell compounds were typically 4% too high (65 crystals), and static ones under 20 were 4% off (85, mostly measured at room temperature)."}, "notes": ["The indices and the reflectance, at normal incidence, hold well below the gap and above the vibrations, and the polarisability is by Clausius and Mossotti's relation. A single permittivity is a mean over directions, and the single index and the reflectance follow from the mean electronic permittivity. The principal indices are listed lowest first, and the birefringence is their spread.", "Tensors have x along a and y in the plane of a and b, and a Born tensor is that of the atom at its site's listed position, with a row for each direction of the field. An element's sites are numbered in the structure's order.", "The listed frequencies are harmonic, at Γ and transverse, with each degenerate set given once. Stability away from Γ wasn't calculated.", "The values leave out spin–orbit coupling.", "The remaining notes are on the crystal's structure and ground state.", "The gap of an oxide of Zn, Cd, In or tetravalent Sn in r²SCAN is often half the real one."], "values": {"static_permittivity": 16.9, "electronic_permittivity": 3.92, "ionic_permittivity": 12.9, "refractive_index": 1.98, "principal_refractive_indices": [1.976, 1.978, 1.989], "birefringence": 0.013, "reflectance_below_the_gap": 0.108, "electronic_polarisability_Å3_per_formula_unit": 14.8, "static_permittivity_tensor": [[16.1, 0, 0.7], [0, 19.6, 0], [0.7, 0, 14.9]], "electronic_permittivity_tensor": [[3.93, 0, -0.02], [0, 3.9, 0], [-0.02, 0, 3.93]], "born_charges_e": [{"site": "Sr", "mean": 2.53, "tensor": [[2.51, 0, -0.02], [0, 2.52, 0], [-0.1, 0, 2.55]]}, {"site": "Zn", "mean": 2.73, "tensor": [[2.73, 0, -0.14], [0, 2.7, 0], [0.12, 0, 2.77]]}, {"site": "Te", "mean": 4.85, "tensor": [[4.89, 0, 0.26], [0, 4.83, 0], [-0.24, 0, 4.82]]}, {"site": "O1", "mean": -2.11, "tensor": [[-2.35, 0, -0.58], [0, -1.67, 0], [-0.5, 0, -2.3]]}, {"site": "O2", "mean": -2.11, "tensor": [[-1.99, 0.37, 0.27], [0.42, -2.3, -0.41], [0.33, -0.41, -2.02]]}], "infrared_active_frequencies_cm-1": [135, 144, 161, 180, 189, 193, 249, 273, 311, 356, 364, 378, 642, 649, 657], "permittivity_that_each_adds": [2.82, 1.56, 0.37, 1.53, 1.96, 1.98, 0.02, 0.0, 0.01, 0.58, 0.63, 0.72, 0.27, 0.25, 0.23], "other_optical_frequencies_cm-1": [57, 62, 137, 140, 144, 191, 399, 410, 428, 545, 546, 737], "highest_polar_longitudinal_frequency_cm-1": 738}, "measured": ["Measured: static permittivity 14.1 (powder)."], "structure": {"cell": {"a": 9.711, "b": 5.612, "c": 5.671, "beta": 125.55}, "sites": [["Sr", "4i", 0.2501, 0, 0.7473], ["Zn", "2a", 0, 0, 0], ["Te", "2d", 0, 0.5, 0.5], ["O", "4i", 0.2598, 0, 0.2032], ["O", "8j", 0.03, 0.2588, 0.292]], "relaxed_in": "r²SCAN", "starting_structure": "a calculated one from the Open Quantum Materials Database"}, "ground_state": {"method": "r²SCAN", "program": "dft", "energy_above_hull_meV_per_atom": 6, "magnetic_order": "none"}, "notes_on_the_results": {"notes": ["Of the 12.9 that the ions add to the mean permittivity, 2.82 comes from the vibration at 135 cm⁻¹ (kinetic energy 59% Sr, 23% O and 16% Te), 1.98 from that at 193 cm⁻¹ (65% Zn and 23% O) and 1.96 from that at 189 cm⁻¹ (66% Zn and 23% O). The polar vibrations' mean frequency, weighted by what each adds and taken over inverse squares, is 176 cm⁻¹.", "The lowest optical vibration's kinetic energy is 100% O, and the highest one's 100% O.", "The structure's symmetry forbids piezoelectricity."]}, "run_times": {"this_property": ["r²SCAN DFPT Γ-point phonons, permittivity and Born charges with their ground state (10 atoms, 5×5×5 k-mesh, 5×5×5 k-mesh for the density and further k-points of its own for the field's response): 34 s on 16 vCPUs (AMD EPYC)."]}}